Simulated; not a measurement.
{"material": "amorphous SiO₂/largely crystalline HfO₂ with an oxide layer of 50% Mg and 50% Y", "family": "dipole layers between amorphous silica and largely crystalline hafnia", "design": {"dopant": "Mg", "codopant": "Y", "share": 50}, "added_cations_1e14_per_cm2": {"Mg": 3.63, "Y": 3.63}, "method": "Learned potentials made this structure. NEP89 quenched the two films, and PET-MAD relaxed them, and then, with every mass set to 25 u, melted the middle of the stack at 5000 K, held it at 3200 K for 4.5 ps, cooled it to 1400 K in 9 ps and then to 100 K, and relaxed it. r²SCAN at 500 eV (PAW, Γ point, dipole correction) then relaxed it for up to 12 steps, towards 0.12 eV/Å. Atoms tagged 0 stayed where the potentials put them, and those tagged 2 moved as one body. The undoped stacks' and crystalline oxides' values were calculated beforehand in the DFT code, with the same PAW files. A threshold shift is the vacuum step of a blank, which is the same stack with a layer of HfO₂, less this stack's.", "check_against_measurements": "This method missed its check: for six elements, differences between mean shifts were 0.32 V off, where 0.25 was allowed and predicting no change gives 0.44. That supports a large change's direction, and not its size. The other quantities are unchecked. Measured with Y alone, in other stacks: −0.14 V for 0.1 nm of its oxide, and −0.22 V for 0.7 nm (Zheng et al., IEEE Transactions on Electron Devices, 2022).", "limits": "There is no silicon channel, gate metal or fixed charge, and the layer was put at the interface by hand. The potentials have no explicit long-range electrostatics. PET-MAD's energies favour large dipoles more than r²SCAN's do, so it probably exaggerates differences between layers. The slab's free faces can set its gap. The melt's height is fixed by an assumed volume for each oxide, which the added thickness mostly repeats.", "note": "This is one small glass. Its step scatters from glass to glass by 0.6 to 1.2 V, depending on the layer, so only the mean of many is a prediction. A state's shares are as the DFT code divides it among the atoms, and another division would give other shares.", "zero_of_the_shifts": "The blank only adds HfO₂ to HfO₂, which should shift nothing, yet its vacuum step lies 0.26 ± 0.05 V from that of the stack with no layer, for an unknown cause. So the zero of these shifts is unsure by about that much, and those from the blank were mostly more negative than the measured ones.", "threshold_shift_of_all_cells_V": {"mean": -0.422, "standard_error": 0.072, "cells": 128, "mean_from_the_stack_with_no_layer": -0.158}, "r2SCAN": {"vacuum_step_hafnia_less_silica_eV": -1.644, "slab_gap_eV": 3.364, "highest_filled_state_shares": {"O": 0.95, "Si": 0.02, "Hf": 0.0, "Mg": 0.0, "Y": 0.02}, "lowest_empty_state_shares": {"O": 0.39, "Si": 0.01, "Hf": 0.6, "Mg": 0.0, "Y": 0.0}, "threshold_shift_V": 0.004, "largest_force_left_eV_per_angstrom": 0.061, "dopants": {"Mg": {"effective_coordination_number": 4.37, "oxygen_bond_angstrom": 2.051, "share_of_its_oxygens_on_Si": 0.5, "share_of_its_oxygens_on_Hf": 0.56}, "Y": {"effective_coordination_number": 5.5, "oxygen_bond_angstrom": 2.265, "share_of_its_oxygens_on_Si": 0.48, "share_of_its_oxygens_on_Hf": 0.57}}, "Si_O_Si_bridges": 40, "oxygens_on_one_Si": 16, "O_O_bonds": 0}, "HSE06_on_that_structure": {"vacuum_step_hafnia_less_silica_eV": -1.798, "slab_gap_eV": 4.423}, "structure_from_the_learned_potentials": {"cell_angstrom": [10.5, 10.5, 28.0], "elements": "O O Si O Si O Si O O O O Si O Si O O Si O O O O O O Si O O O O Si O O O Si Si Si O O Si O O Si O Si O O Si Si O O Si O Si Si O Si Si O O O O O O O O O O O Si O O Si Si O O Hf Hf O O O Hf Hf O O O O Hf Hf O Hf O Hf Hf O O O O O O O Hf Hf O O O O O O O O O Hf Hf O O O Hf Hf O O Hf O Hf O O O O Hf O Hf Hf O Hf Hf O O O O O Hf O Hf O O O O O Mg Mg Y O O O O Y Y O Mg O O Y Mg O", "tags": "000011001110110101010000001100001000010110110011101011110100011001001010111221221112122122212111212211112111122112121222212221112221122212121221111111111111111111", "positions_angstrom": [[2.664, 7.051, 7.219], [5.564, 3.476, 7.69], [6.219, 0.589, 6.72], [2.446, 10.055, 8.63], [9.183, 5.813, 15.82], [6.157, 10.218, 12.353], [6.163, 3.412, 6.19], [1.375, 8.033, 5.186], [0.082, 1.799, 16.923], [6.528, 6.805, 9.748], [9.635, 9.131, 11.451], [8.824, 4.387, 7.008], [3.261, 8.82, 14.106], [6.062, 3.37, 11.082], [7.292, 1.156, 7.832], [1.701, 3.163, 12.414], [5.41, 6.345, 5.696], [3.928, 6.951, 9.63], [6.736, 7.254, 5.387], [0.102, 0.018, 9.488], [0.376, 8.959, 7.437], [8.032, 5.595, 7.688], [9.531, 3.603, 8.248], [0.558, 3.048, 8.27], [3.46, 4.846, 8.268], [6.916, 9.828, 5.986], [5.122, 7.112, 12.042], [7.26, 2.894, 10.054], [0.179, 8.973, 5.839], [4.008, 6.889, 5.002], [3.392, 2.081, 8.29], [5.607, 4.732, 5.372], [0.444, 2.831, 11.422], [7.649, 8.38, 6.178], [3.836, 6.4, 8.146], [9.908, 4.815, 5.867], [5.872, 1.86, 5.723], [9.691, 0.132, 10.788], [5.21, 6.528, 7.295], [0.972, 8.105, 9.83], [1.846, 8.062, 14.455], [7.77, 8.082, 7.788], [5.208, 7.478, 10.475], [9.038, 6.935, 9.902], [9.162, 8.438, 5.54], [3.307, 0.58, 7.668], [7.831, 6.821, 8.781], [10.328, 1.318, 11.688], [0.026, 6.648, 11.94], [0.934, 4.253, 5.762], [9.874, 3.905, 11.942], [4.21, 3.451, 8.554], [7.151, 1.373, 9.454], [3.717, 0.517, 11.686], [1.016, 9.385, 8.835], [5.11, 10.47, 11.125], [0.987, 2.714, 5.14], [4.701, 3.569, 10.149], [1.383, 4.032, 7.291], [1.86, 5.415, 5.128], [4.829, 0.07, 7.416], [0.935, 2.965, 9.843], [8.218, 0.497, 10.276], [2.594, 0.757, 6.213], [7.766, 3.491, 6.208], [6.589, 4.734, 11.818], [0.278, 0.039, 5.333], [2.464, 6.873, 5.599], [5.107, 9.059, 10.308], [0.528, 1.597, 7.522], [10.238, 7.711, 10.809], [1.073, 1.298, 5.992], [5.342, 10.432, 15.035], [2.726, 1.197, 14.97], [0.967, 7.132, 17.436], [2.426, 8.663, 22.577], [0.956, 8.666, 21.184], [7.125, 8.374, 15.674], [8.926, 8.674, 20.976], [2.428, 1.662, 22.577], [6.176, 7.071, 16.728], [4.97, 4.956, 17.01], [5.079, 6.581, 14.902], [1.28, 10.415, 22.998], [1.886, 3.91, 15.35], [2.427, 5.16, 22.575], [10.344, 3.413, 21.461], [7.458, 7.188, 18.358], [7.681, 5.165, 22.561], [3.725, 6.912, 22.947], [5.09, 6.914, 21.471], [3.813, 8.646, 18.869], [3.724, 10.413, 22.952], [4.635, 8.513, 17.028], [7.6, 5.483, 16.156], [7.839, 7.484, 13.254], [8.927, 1.664, 20.979], [9.655, 7.419, 16.028], [0.959, 5.162, 21.178], [5.088, 10.414, 21.474], [3.794, 4.963, 18.769], [7.954, 10.25, 17.853], [2.992, 0.539, 17.507], [1.826, 8.433, 16.088], [3.673, 8.668, 20.991], [5.58, 1.845, 17.369], [2.819, 3.17, 18.12], [5.006, 3.495, 19.402], [10.088, 10.205, 19.37], [6.202, 8.665, 21.178], [5.091, 3.413, 21.471], [9.008, 8.623, 14.335], [10.093, 5.277, 17.098], [6.204, 1.662, 21.185], [4.218, 4.178, 14.017], [10.346, 6.914, 21.46], [1.856, 2.271, 16.509], [8.977, 6.917, 22.929], [6.534, 10.412, 22.996], [7.679, 8.665, 22.563], [8.93, 5.166, 20.976], [3.582, 10.028, 15.753], [1.28, 3.414, 22.998], [8.976, 10.417, 22.94], [3.676, 1.661, 20.991], [2.491, 5.844, 17.383], [8.692, 8.745, 18.914], [4.837, 10.342, 19.394], [7.682, 1.663, 22.567], [10.342, 10.417, 21.464], [3.724, 3.409, 22.947], [4.2, 1.668, 18.742], [6.525, 3.438, 16.648], [6.204, 5.165, 21.177], [6.535, 3.417, 22.992], [1.283, 6.911, 22.992], [4.647, 6.831, 19.257], [8.975, 3.415, 22.932], [9.019, 5.011, 18.827], [3.676, 5.16, 20.991], [3.429, 5.303, 15.415], [0.958, 1.665, 21.182], [6.536, 6.916, 22.991], [10.061, 7.019, 19.103], [5.677, 0.933, 9.927], [0.484, 8.655, 13.871], [7.034, 0.091, 16.105], [6.845, 1.192, 13.558], [5.771, 8.54, 13.706], [7.855, 3.524, 18.132], [10.179, 3.564, 19.37], [8.171, 10.362, 14.382], [7.099, 2.321, 15.228], [3.525, 2.157, 13.049], [8.62, 5.601, 12.24], [2.034, 6.42, 14.356], [5.315, 5.498, 13.096], [1.947, 8.229, 18.704], [5.73, 2.401, 12.349], [9.255, 1.566, 18.549], [0.86, 4.69, 13.607], [9.594, 5.281, 14.372]]}, "structure_after_r2SCAN": {"cell_angstrom": [10.5, 10.5, 28.0], "elements": "O O Si O Si O Si O O O O Si O Si O O Si O O O O O O Si O O O O Si O O O Si Si Si O O Si O O Si O Si O O Si Si O O Si O Si Si O Si Si O O O O O O O O O O O Si O O Si Si O O Hf Hf O O O Hf Hf O O O O Hf Hf O Hf O Hf Hf O O O O O O O Hf Hf O O O O O O O O O Hf Hf O O O Hf Hf O O Hf O Hf O O O O Hf O Hf Hf O Hf Hf O O O O O Hf O Hf O O O O O Mg Mg Y O O O O Y Y O Mg O O Y Mg O", "tags": "000011001110110101010000001100001000010110110011101011110100011001001010111221221112122122212111212211112111122112121222212221112221122212121221111111111111111111", "positions_angstrom": [[2.664, 7.051, 7.219], [5.564, 3.476, 7.69], [6.219, 0.589, 6.72], [2.446, 10.055, 8.63], [9.082, 5.731, 15.641], [6.144, 10.133, 12.243], [6.163, 3.412, 6.19], [1.375, 8.033, 5.186], [-0.039, 1.64, 16.67], [6.542, 6.732, 9.734], [9.615, 9.073, 11.406], [8.824, 4.387, 7.008], [3.19, 8.722, 13.886], [6.051, 3.321, 11.04], [7.292, 1.156, 7.832], [1.712, 3.114, 12.329], [5.41, 6.345, 5.696], [3.908, 6.94, 9.627], [6.736, 7.254, 5.387], [0.072, -0.012, 9.465], [0.376, 8.959, 7.437], [8.032, 5.595, 7.688], [9.531, 3.603, 8.248], [0.558, 3.048, 8.27], [3.46, 4.846, 8.268], [6.916, 9.828, 5.986], [5.094, 7.057, 11.97], [7.258, 2.884, 10.012], [0.179, 8.973, 5.839], [4.008, 6.889, 5.002], [3.392, 2.081, 8.29], [5.607, 4.732, 5.372], [0.441, 2.762, 11.381], [7.649, 8.38, 6.178], [3.836, 6.4, 8.146], [9.908, 4.815, 5.867], [5.872, 1.86, 5.723], [9.681, 0.085, 10.773], [5.21, 6.528, 7.295], [0.998, 8.091, 9.814], [1.799, 7.942, 14.248], [7.77, 8.082, 7.788], [5.221, 7.44, 10.42], [9.052, 6.912, 9.857], [9.162, 8.438, 5.54], [3.307, 0.58, 7.668], [7.831, 6.813, 8.758], [10.345, 1.25, 11.681], [0.052, 6.564, 11.853], [0.934, 4.253, 5.762], [9.86, 3.834, 11.874], [4.21, 3.451, 8.554], [7.159, 1.358, 9.44], [3.7, 0.418, 11.559], [1.022, 9.379, 8.827], [5.111, 10.406, 11.018], [0.987, 2.714, 5.14], [4.681, 3.55, 10.148], [1.383, 4.032, 7.291], [1.86, 5.415, 5.128], [4.829, 0.07, 7.416], [0.944, 2.912, 9.823], [8.206, 0.491, 10.299], [2.594, 0.757, 6.213], [7.766, 3.491, 6.208], [6.566, 4.67, 11.79], [0.278, 0.039, 5.333], [2.464, 6.873, 5.599], [5.183, 9.012, 10.177], [0.528, 1.597, 7.522], [10.259, 7.669, 10.765], [1.073, 1.298, 5.992], [5.246, 10.342, 14.865], [2.621, 1.084, 14.748], [0.884, 7.003, 17.226], [2.303, 8.509, 22.317], [0.832, 8.512, 20.923], [7.038, 8.252, 15.525], [8.803, 8.52, 20.716], [2.305, 1.507, 22.316], [6.062, 6.948, 16.559], [4.875, 4.841, 16.818], [4.998, 6.49, 14.754], [1.157, 10.26, 22.737], [1.811, 3.808, 15.153], [2.304, 5.005, 22.314], [10.221, 3.258, 21.201], [7.398, 6.97, 18.175], [7.558, 5.01, 22.301], [3.602, 6.758, 22.687], [4.967, 6.759, 21.211], [3.702, 8.501, 18.629], [3.601, 10.258, 22.692], [4.544, 8.398, 16.805], [7.504, 5.37, 15.942], [7.801, 7.403, 13.093], [8.804, 1.509, 20.719], [9.548, 7.343, 15.914], [0.836, 5.008, 20.918], [4.965, 10.259, 21.214], [3.68, 4.81, 18.542], [7.822, 10.104, 17.662], [2.854, 0.422, 17.268], [1.774, 8.281, 15.882], [3.549, 8.513, 20.731], [5.444, 1.732, 17.108], [2.704, 3.04, 17.878], [4.892, 3.342, 19.156], [9.988, 10.052, 19.113], [6.079, 8.51, 20.918], [4.968, 3.258, 21.21], [8.955, 8.527, 14.19], [9.999, 5.147, 16.878], [6.081, 1.507, 20.924], [4.248, 4.031, 13.936], [10.222, 6.759, 21.2], [1.732, 2.14, 16.275], [8.854, 6.762, 22.669], [6.411, 10.257, 22.736], [7.556, 8.51, 22.302], [8.807, 5.011, 20.716], [3.478, 9.926, 15.533], [1.157, 3.259, 22.738], [8.852, 10.262, 22.679], [3.553, 1.506, 20.73], [2.389, 5.71, 17.182], [8.617, 8.585, 18.654], [4.719, 10.2, 19.137], [7.559, 1.508, 22.307], [10.219, 10.262, 21.204], [3.601, 3.255, 22.686], [4.078, 1.527, 18.49], [6.421, 3.324, 16.41], [6.081, 5.01, 20.916], [6.412, 3.263, 22.732], [1.16, 6.756, 22.732], [4.558, 6.693, 19.003], [8.852, 3.261, 22.672], [8.89, 4.878, 18.582], [3.553, 5.005, 20.73], [3.346, 5.17, 15.25], [0.835, 1.51, 20.922], [6.413, 6.761, 22.73], [9.988, 6.849, 18.903], [5.677, 0.923, 9.875], [0.422, 8.549, 13.723], [6.925, -0.007, 15.935], [6.873, 1.105, 13.392], [5.734, 8.465, 13.588], [7.734, 3.378, 17.896], [10.054, 3.419, 19.119], [8.111, 10.248, 14.24], [7.091, 2.193, 15.059], [3.515, 2.058, 12.918], [8.592, 5.549, 12.07], [2.006, 6.306, 14.139], [5.274, 5.43, 13.017], [1.831, 8.126, 18.476], [5.737, 2.307, 12.261], [9.139, 1.425, 18.305], [0.804, 4.669, 13.414], [9.537, 5.269, 14.189]]}, "run_times": ["melt and quench of 2 cells with the learned potential PET-MAD, 64 runs (162 atoms): 3,751 to 5,517 s each on 4 vCPUs (AMD EPYC).", "r²SCAN relaxation, 128 runs (162 atoms): 134 to 1,151 s each on 16 vCPUs (AMD EPYC, Intel Xeon).", "HSE06 single point, 4 runs (162 atoms): 426 to 586 s each on 16 vCPUs (AMD EPYC)."]}